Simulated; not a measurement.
{"formula": "BaMg2In2", "space_group": "P4/mmm", "property": "optical response and colour of a metal", "method": {"name": "r²SCAN", "program": "dft", "known_error": "In our tests on 21 metals, its reflectance near 633 nm missed the measured one by 4 percentage points in the median, but by 19 to 28 in copper, TiN and AuAl₂, and in an earlier test by 38 in VN."}, "notes": ["The spectrum is that of independent particles, without local fields or spin–orbit coupling. The free electrons' damping isn't calculated, but taken as 0.1 eV. The transitions between bands are smeared by 0.1 eV, and their lifetimes, which would smooth peaks and dips, are left out.", "A reflectance is a flat surface's at normal incidence, and the colour is that of its mirror reflection in daylight. They and ε are means over polarisations. The film is free-standing and has that mean ε, and the sunlight is AM1.5G. The sphere is far smaller than the wavelength, and a value for a range is a mean over photon energy. The dip is the lowest clear local minimum from 390 to 750 nm, and its place is only rough.", "The lowest plasmon is taken as the first energy at which ε₁ rises through zero with an ε₂ under 2, or under 5 if that zero is sharp. The strongest peak of energy loss can lie far higher. Over 8 eV ε₁ often grazes zero, so the plasmon can be many eV wide, and another zero could have counted. Its energy hasn't been tested against measurement."], "caution": "The crystal's structure or ground state is in some doubt; see the notes after the results.", "structure": {"cell": {"a": 4.836, "c": 6.474}, "sites": [["Ba", "1a", 0, 0, 0], ["Mg", "2e", 0, 0.5, 0.5], ["In", "2h", 0.5, 0.5, 0.2307]], "relaxed_in": "r²SCAN", "starting_structure": "a calculated one from the Alexandria database"}, "values": {"unscreened_plasma_energy_of_free_electrons_eV": 4.69, "least_unscreened_plasma_energy_over_polarisations_eV": 4.39, "polarisation_of_plasmon_and_onset": "along c", "lowest_plasmon_eV": 9.94, "interband_onset_eV": null, "reflectance_percent": {"450 nm": 49, "550 nm": 61, "633 nm": 70, "650 nm": 70}, "permittivity_at_633_nm": {"ε1": -12, "ε2": 14}, "dip_in_reflectance": {"wavelength_nm": 480, "reflectance_percent": 46}, "interband_ε2": {"0.5 eV": 49, "0.75 eV": 39, "1 eV": 22, "1.25 eV": 24, "1.5 eV": 22, "2 eV": 12, "3 eV": 10, "5 eV": 3.1}, "plasmonic_quality_−ε1/ε2_at_633_nm": 0.87, "colour_CIELAB": {"L*": 82, "a*": 5, "b*": 12, "C*": 13}, "sunlight_absorbed_by_an_opaque_piece_percent": 37, "daylight_through_a_10_nm_film_percent": 39, "width_of_hyperbolic_range_eV": 0.0, "absorption_of_a_small_sphere_in_water_um2_per_um3": {"400 to 700 nm": 23, "700 to 1350 nm": 5.2}, "mean_interband_ε2_from_800_to_2500_nm": 30}, "ground_state": {"method": "r²SCAN", "program": "dft", "energy_above_hull_meV_per_atom": 51, "magnetic_order": "none"}, "notes_on_the_results": {"notes": ["The free electrons' plasma energy is 4.69 eV (4.4 across c and 5.2 along c). The plasmon is given for light polarised along c, where the crystal conducts best. With the transitions between bands, the lowest plasmon lies at 9.94 eV, where that polarisation's ε₁ rises through zero and ε₂, with the free electrons' part, is 0.17.", "Up to 8 eV, the mean ε₂ of the transitions between bands has a local peak of 11 at 2.8 eV. For light polarised along c, the ε₂ of the transitions between bands is already over 1 at 0.3 eV, the lowest energy that is looked at, so no onset is given. A clear window, in which it stays under 1 just above the plasmon, is looked for only where the plasmon lies under 5 eV.", "At 633 nm, by axis, ε is −10 + 16i across c and −15 + 9.7i along c. Depending on the polarisation, it reflects 65% across c and 78% along c, a contrast of 13 points.", "Between 0.5 and 5 eV, a small sphere of it in water absorbs with its most prominent peak at 2.45 eV, where its cross-section for each volume is 32 μm² per μm³ and ε is −4.9 + 7.0i for the polarisation that absorbs most. By 5 eV that cross-section has risen further, to 173. The sphere's plasmon needs ε₁ near −3.5 and a small ε₂.", "From 1.05 eV to 1.62 eV, ε₁ is negative for one polarisation and positive for another. But to count as hyperbolic it has to be larger in size than ε₂ in both, and no such range is 0.05 eV wide. Within that stretch it comes nearest at 1.44 eV, where ε is 4.4 + 22i across c and −30 + 21i along c.", "The remaining notes are on the crystal's structure and ground state.", "The crystal lies 51 meV per atom above another structure of this formula, one from the Materials Project in space group I4/mmm."]}, "run_times": {"this_property": ["r²SCAN single point with independent-particle optics (5 atoms, 392 k-points, 196-point k-mesh for the optics, 77 bands, k·p interpolation between the k-points): 45 s on 4 vCPUs (Intel Xeon)."]}}